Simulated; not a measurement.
{"formula": "RbLiTlBi", "space_group": "R3m", "property": "spin–orbit splittings at the band edges", "method": {"name": "r²SCAN with spin–orbit coupling", "program": "dft", "known_error": "In our tests on 11 semiconductors with no atom heavier than tellurium, r²SCAN's split-off energies were typically 5% under the measured ones (in Carrier and Wei, arXiv:cond-mat/0403409), while its gaps are usually too narrow, and its spin splittings have had only one test against measurement (Sakano et al., arXiv:1205.3005)."}, "notes": ["The bands, and so the gap, were made self-consistent with spin–orbit coupling, with no atom moved.", "The remaining notes are on the crystal's structure and ground state.", "Without spin–orbit coupling, the gap in r²SCAN+rVV10 of a compound of Pb, Bi or Po can be far wider than the real one, as it is in PbTe and Bi₂Te₃.", "With spin–orbit coupling a gap in r²SCAN+rVV10 is usually too narrow, so it needn't be nearer the real one than the gap without."], "values": {"r²SCAN_gap_without_the_coupling_eV": 0.41, "r²SCAN_gap_with_the_coupling_eV": 0.0}, "structure": {"cell": {"a": 4.859, "c": 20.255}, "sites": [["Rb", "3a", 0, 0, 0], ["Li", "3a", 0, 0, 0.1968], ["Tl", "3a", 0, 0, 0.7859], ["Bi", "3a", 0, 0, 0.5369]], "relaxed_in": "r²SCAN+rVV10", "starting_structure": "a calculated one from the Alexandria database"}, "ground_state": {"method": "r²SCAN+rVV10", "program": "dft", "energy_above_hull_meV_per_atom": 27, "magnetic_order": "none"}, "notes_on_the_results": {"notes": ["With the coupling any gap is under 0.05 eV in this functional, so there are no band edges to tell of.", "The remaining notes are on the crystal's structure and ground state.", "Spin–orbit coupling takes the ground state's density of states at the Fermi level from 0.00 to 0.03 per eV per atom."]}, "run_times": {"this_property": ["r²SCAN single point, 2 runs (4 atoms): 3 s (108 k-points) and 16 s (320 k-points) on 4 vCPUs (Intel Xeon).", "r²SCAN single point with band energies, 5 runs (4 atoms, 196 k-points): from 7 s (bands at 30 k-points) to 26 s (bands at 100 k-points) on 4 vCPUs (Intel Xeon), summing to 70 s.", "r²SCAN+SOC single point with band energies (4 atoms, 108 k-points, with a search for the band edges over many further k-points): 14 s on 16 vCPUs (Intel Xeon).", "Together these used 9.7 vCPU-minutes."]}}